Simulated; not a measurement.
{"series": "exchange with a surface group, as the face changes (reaction: NH₃(g) + C₂H₅* → NH₂* + C₂H₆(g); crystal: GaN; cover of the other sites: none; other atom's group: H; at a surface Ga atom)", "what_changes": "the face", "about": "These values are gathered from the members' own records, and the series may have further members that aren't given here. A pair of members is compared in the methods that have both. The methods disagree on it if two put it in opposite orders, each by more than any stated margin, and it's otherwise too close to tell if one is within that margin. Signs are counted likewise. A percentage is null where the mean size is within the margin. Agreement between methods doesn't show that they're right.", "quantities": [{"quantity": "the barrier from the lowest earlier minimum on the surface to the saddle, in eV", "methods_and_checks": ["Plane-wave PAW DFT on slabs in the DFT code, with no zero-point terms. A learned potential proposed the structures, r²SCAN+rVV10 converged them, and any other method is a single point on those. This sort of step hasn't been checked against measurements. Where 17 of our saddles' energies from the gas were set against experiments, mostly for small molecules on silicon and metals, r²SCAN+rVV10 was off by 0.38 eV on average (70% of their mean size), and too low in 16. On the same structures the error was 0.30 eV (55%) in rev-vdW-DF2, 0.28 eV (51%) in RPBE. RPBE has no dispersion term, so can put a state that dispersion binds, as it does a large adsorbed molecule, far too high. The methods' agreement is therefore also counted without it."], "members": [{"member": "(10-10)", "note": "Its own record lists a doubt.", "r²SCAN+rVV10": 1.63, "HSE06-D3(BJ)": 1.7, "rev-vdW-DF2": 1.57, "RPBE": 1.5, "ωB97M-V": 1.81}, {"member": "(11-20)", "note": "Its own record lists a doubt. It counts from the gas bound at another site. Its largest rise ends at a product far above its lowest. In its lowest product the fragment is on a neighbouring Ga atom, and the group's own site is bare, so the reaction energy includes any difference between those sites.", "r²SCAN+rVV10": 1.96, "HSE06-D3(BJ)": 2.04, "rev-vdW-DF2": 1.91, "RPBE": 1.95, "ωB97M-V": 2.18}], "agreement": {"margin": 0.03, "all methods but RPBE": {"on_each_member's_sign": {"agree": 2, "disagree": 0}, "on_each_pair's_order": {"agree": 1, "disagree": 0}}, "all methods": {"on_each_member's_sign": {"agree": 2, "disagree": 0}, "on_each_pair's_order": {"agree": 1, "disagree": 0}}, "HSE06-D3(BJ) against r²SCAN+rVV10": {"on_each_member's_sign": {"agree": 2, "disagree": 0}, "on_each_pair's_order": {"agree": 1, "disagree": 0}, "mean_difference": 0.075, "mean_absolute_difference_as_percent_of_the_mean_size": 4.2, "mean_absolute_difference_in_changes_between_members_as_percent_of_their_mean_size": 3.0}, "rev-vdW-DF2 against r²SCAN+rVV10": {"on_each_member's_sign": {"agree": 2, "disagree": 0}, "on_each_pair's_order": {"agree": 1, "disagree": 0}, "mean_difference": -0.055, "mean_absolute_difference_as_percent_of_the_mean_size": 3.1, "mean_absolute_difference_in_changes_between_members_as_percent_of_their_mean_size": 3.0}, "ωB97M-V against r²SCAN+rVV10": {"on_each_member's_sign": {"agree": 2, "disagree": 0}, "on_each_pair's_order": {"agree": 1, "disagree": 0}, "mean_difference": 0.2, "mean_absolute_difference_as_percent_of_the_mean_size": 11.1, "mean_absolute_difference_in_changes_between_members_as_percent_of_their_mean_size": 12.1}, "RPBE against r²SCAN+rVV10": {"on_each_member's_sign": {"agree": 2, "disagree": 0}, "on_each_pair's_order": {"agree": 1, "disagree": 0}, "mean_difference": -0.07, "mean_absolute_difference_as_percent_of_the_mean_size": 3.9, "mean_absolute_difference_in_changes_between_members_as_percent_of_their_mean_size": 36.4}}}, {"quantity": "the largest rise on the whole way from the reactants to the products, any desorption included, in eV", "methods_and_checks": ["Plane-wave PAW DFT on slabs in the DFT code, with no zero-point terms. A learned potential proposed the structures, r²SCAN+rVV10 converged them, and any other method is a single point on those. This sort of step hasn't been checked against measurements. Where 17 of our saddles' energies from the gas were set against experiments, mostly for small molecules on silicon and metals, r²SCAN+rVV10 was off by 0.38 eV on average (70% of their mean size), and too low in 16. On the same structures the error was 0.30 eV (55%) in rev-vdW-DF2, 0.28 eV (51%) in RPBE. RPBE has no dispersion term, so can put a state that dispersion binds, as it does a large adsorbed molecule, far too high. The methods' agreement is therefore also counted without it."], "members": [{"member": "(10-10)", "note": "Its own record lists a doubt.", "r²SCAN+rVV10": 1.63, "HSE06-D3(BJ)": 1.7, "rev-vdW-DF2": 1.57, "RPBE": 1.5, "ωB97M-V": 1.81}, {"member": "(11-20)", "note": "Its own record lists a doubt. It counts from the gas bound at another site. Its largest rise ends at a product far above its lowest. In its lowest product the fragment is on a neighbouring Ga atom, and the group's own site is bare, so the reaction energy includes any difference between those sites.", "r²SCAN+rVV10": 2.15, "HSE06-D3(BJ)": 2.25, "rev-vdW-DF2": 1.97, "RPBE": 1.95, "ωB97M-V": 2.2}], "agreement": {"margin": 0.03, "all methods but RPBE": {"on_each_member's_sign": {"agree": 2, "disagree": 0}, "on_each_pair's_order": {"agree": 1, "disagree": 0}}, "all methods": {"on_each_member's_sign": {"agree": 2, "disagree": 0}, "on_each_pair's_order": {"agree": 1, "disagree": 0}}, "HSE06-D3(BJ) against r²SCAN+rVV10": {"on_each_member's_sign": {"agree": 2, "disagree": 0}, "on_each_pair's_order": {"agree": 1, "disagree": 0}, "mean_difference": 0.085, "mean_absolute_difference_as_percent_of_the_mean_size": 4.5, "mean_absolute_difference_in_changes_between_members_as_percent_of_their_mean_size": 5.8}, "rev-vdW-DF2 against r²SCAN+rVV10": {"on_each_member's_sign": {"agree": 2, "disagree": 0}, "on_each_pair's_order": {"agree": 1, "disagree": 0}, "mean_difference": -0.12, "mean_absolute_difference_as_percent_of_the_mean_size": 6.3, "mean_absolute_difference_in_changes_between_members_as_percent_of_their_mean_size": 23.1}, "ωB97M-V against r²SCAN+rVV10": {"on_each_member's_sign": {"agree": 2, "disagree": 0}, "on_each_pair's_order": {"agree": 1, "disagree": 0}, "mean_difference": 0.115, "mean_absolute_difference_as_percent_of_the_mean_size": 6.1, "mean_absolute_difference_in_changes_between_members_as_percent_of_their_mean_size": 25.0}, "RPBE against r²SCAN+rVV10": {"on_each_member's_sign": {"agree": 2, "disagree": 0}, "on_each_pair's_order": {"agree": 1, "disagree": 0}, "mean_difference": -0.165, "mean_absolute_difference_as_percent_of_the_mean_size": 8.7, "mean_absolute_difference_in_changes_between_members_as_percent_of_their_mean_size": 13.5}}}, {"quantity": "the saddle's energy from the gas, in eV", "methods_and_checks": ["Plane-wave PAW DFT on slabs in the DFT code, with no zero-point terms. A learned potential proposed the structures, r²SCAN+rVV10 converged them, and any other method is a single point on those. This sort of step hasn't been checked against measurements. Where 17 of our saddles' energies from the gas were set against experiments, mostly for small molecules on silicon and metals, r²SCAN+rVV10 was off by 0.38 eV on average (70% of their mean size), and too low in 16. On the same structures the error was 0.30 eV (55%) in rev-vdW-DF2, 0.28 eV (51%) in RPBE. RPBE has no dispersion term, so can put a state that dispersion binds, as it does a large adsorbed molecule, far too high. The methods' agreement is therefore also counted without it."], "members": [{"member": "(10-10)", "note": "Its own record lists a doubt.", "r²SCAN+rVV10": -0.06, "HSE06-D3(BJ)": 0.03, "rev-vdW-DF2": 0.04, "RPBE": 0.51, "ωB97M-V": 0.15}, {"member": "(11-20)", "note": "Its own record lists a doubt. Its largest rise ends at a product far above its lowest. In its lowest product the fragment is on a neighbouring Ga atom, and the group's own site is bare, so the reaction energy includes any difference between those sites.", "r²SCAN+rVV10": 0.04, "HSE06-D3(BJ)": 0.13, "rev-vdW-DF2": 0.16, "RPBE": 0.73, "ωB97M-V": 0.3}], "agreement": {"margin": 0.03, "all methods but RPBE": {"on_each_member's_sign": {"agree": 1, "disagree": 1}, "on_each_pair's_order": {"agree": 1, "disagree": 0}}, "all methods": {"on_each_member's_sign": {"agree": 1, "disagree": 1}, "on_each_pair's_order": {"agree": 1, "disagree": 0}}, "HSE06-D3(BJ) against r²SCAN+rVV10": {"on_each_member's_sign": {"agree": 1, "disagree": 0, "too_close_to_tell": 1}, "on_each_pair's_order": {"agree": 1, "disagree": 0}, "mean_difference": 0.09, "mean_absolute_difference_as_percent_of_the_mean_size": 180.0, "mean_absolute_difference_in_changes_between_members_as_percent_of_their_mean_size": 0.0}, "rev-vdW-DF2 against r²SCAN+rVV10": {"on_each_member's_sign": {"agree": 1, "disagree": 1}, "on_each_pair's_order": {"agree": 1, "disagree": 0}, "mean_difference": 0.11, "mean_absolute_difference_as_percent_of_the_mean_size": 220.0, "mean_absolute_difference_in_changes_between_members_as_percent_of_their_mean_size": 20.0}, "ωB97M-V against r²SCAN+rVV10": {"on_each_member's_sign": {"agree": 1, "disagree": 1}, "on_each_pair's_order": {"agree": 1, "disagree": 0}, "mean_difference": 0.235, "mean_absolute_difference_as_percent_of_the_mean_size": 470.0, "mean_absolute_difference_in_changes_between_members_as_percent_of_their_mean_size": 50.0}, "RPBE against r²SCAN+rVV10": {"on_each_member's_sign": {"agree": 1, "disagree": 1}, "on_each_pair's_order": {"agree": 1, "disagree": 0}, "mean_difference": 0.63, "mean_absolute_difference_as_percent_of_the_mean_size": 1260.0, "mean_absolute_difference_in_changes_between_members_as_percent_of_their_mean_size": 120.0}}}, {"quantity": "the adsorption energy, in eV", "methods_and_checks": ["Plane-wave PAW DFT on slabs in the DFT code, with no zero-point terms. A learned potential proposed the structures, r²SCAN+rVV10 converged them, and any other method is a single point on those. This sort of step hasn't been checked against measurements. Where 17 of our saddles' energies from the gas were set against experiments, mostly for small molecules on silicon and metals, r²SCAN+rVV10 was off by 0.38 eV on average (70% of their mean size), and too low in 16. On the same structures the error was 0.30 eV (55%) in rev-vdW-DF2, 0.28 eV (51%) in RPBE. RPBE has no dispersion term, so can put a state that dispersion binds, as it does a large adsorbed molecule, far too high. The methods' agreement is therefore also counted without it."], "members": [{"member": "(10-10)", "note": "Its own record lists a doubt.", "r²SCAN+rVV10": -1.69, "HSE06-D3(BJ)": -1.67, "rev-vdW-DF2": -1.52, "RPBE": -1.0, "ωB97M-V": -1.66}, {"member": "(11-20)", "note": "Its own record lists a doubt. Its largest rise ends at a product far above its lowest. In its lowest product the fragment is on a neighbouring Ga atom, and the group's own site is bare, so the reaction energy includes any difference between those sites.", "r²SCAN+rVV10": -1.92, "HSE06-D3(BJ)": -1.91, "rev-vdW-DF2": -1.75, "RPBE": -1.22, "ωB97M-V": -1.89}], "agreement": {"margin": 0.03, "all methods but RPBE": {"on_each_member's_sign": {"agree": 2, "disagree": 0}, "on_each_pair's_order": {"agree": 1, "disagree": 0}}, "all methods": {"on_each_member's_sign": {"agree": 2, "disagree": 0}, "on_each_pair's_order": {"agree": 1, "disagree": 0}}, "HSE06-D3(BJ) against r²SCAN+rVV10": {"on_each_member's_sign": {"agree": 2, "disagree": 0}, "on_each_pair's_order": {"agree": 1, "disagree": 0}, "mean_difference": 0.015, "mean_absolute_difference_as_percent_of_the_mean_size": 0.8, "mean_absolute_difference_in_changes_between_members_as_percent_of_their_mean_size": 4.3}, "rev-vdW-DF2 against r²SCAN+rVV10": {"on_each_member's_sign": {"agree": 2, "disagree": 0}, "on_each_pair's_order": {"agree": 1, "disagree": 0}, "mean_difference": 0.17, "mean_absolute_difference_as_percent_of_the_mean_size": 9.4, "mean_absolute_difference_in_changes_between_members_as_percent_of_their_mean_size": 0.0}, "ωB97M-V against r²SCAN+rVV10": {"on_each_member's_sign": {"agree": 2, "disagree": 0}, "on_each_pair's_order": {"agree": 1, "disagree": 0}, "mean_difference": 0.03, "mean_absolute_difference_as_percent_of_the_mean_size": 1.7, "mean_absolute_difference_in_changes_between_members_as_percent_of_their_mean_size": 0.0}, "RPBE against r²SCAN+rVV10": {"on_each_member's_sign": {"agree": 2, "disagree": 0}, "on_each_pair's_order": {"agree": 1, "disagree": 0}, "mean_difference": 0.695, "mean_absolute_difference_as_percent_of_the_mean_size": 38.5, "mean_absolute_difference_in_changes_between_members_as_percent_of_their_mean_size": 4.3}}}, {"quantity": "the reaction energy, in eV", "methods_and_checks": ["Plane-wave PAW DFT on slabs in the DFT code, with no zero-point terms. A learned potential proposed the structures, r²SCAN+rVV10 converged them, and any other method is a single point on those. This sort of step hasn't been checked against measurements. Where 17 of our saddles' energies from the gas were set against experiments, mostly for small molecules on silicon and metals, r²SCAN+rVV10 was off by 0.38 eV on average (70% of their mean size), and too low in 16. On the same structures the error was 0.30 eV (55%) in rev-vdW-DF2, 0.28 eV (51%) in RPBE. RPBE has no dispersion term, so can put a state that dispersion binds, as it does a large adsorbed molecule, far too high. The methods' agreement is therefore also counted without it."], "members": [{"member": "(10-10)", "note": "Its own record lists a doubt.", "r²SCAN+rVV10": -0.45, "HSE06-D3(BJ)": -0.32, "rev-vdW-DF2": -0.46, "RPBE": -0.62, "ωB97M-V": -0.35}, {"member": "(11-20)", "note": "Its own record lists a doubt. Its largest rise ends at a product far above its lowest. In its lowest product the fragment is on a neighbouring Ga atom, and the group's own site is bare, so the reaction energy includes any difference between those sites.", "r²SCAN+rVV10": -0.6, "HSE06-D3(BJ)": -0.54, "rev-vdW-DF2": -0.55, "RPBE": -0.69, "ωB97M-V": -0.55}], "agreement": {"margin": 0.03, "all methods but RPBE": {"on_each_member's_sign": {"agree": 2, "disagree": 0}, "on_each_pair's_order": {"agree": 1, "disagree": 0}}, "all methods": {"on_each_member's_sign": {"agree": 2, "disagree": 0}, "on_each_pair's_order": {"agree": 1, "disagree": 0}}, "HSE06-D3(BJ) against r²SCAN+rVV10": {"on_each_member's_sign": {"agree": 2, "disagree": 0}, "on_each_pair's_order": {"agree": 1, "disagree": 0}, "mean_difference": 0.095, "mean_absolute_difference_as_percent_of_the_mean_size": 18.1, "mean_absolute_difference_in_changes_between_members_as_percent_of_their_mean_size": 46.7}, "rev-vdW-DF2 against r²SCAN+rVV10": {"on_each_member's_sign": {"agree": 2, "disagree": 0}, "on_each_pair's_order": {"agree": 1, "disagree": 0}, "mean_difference": 0.02, "mean_absolute_difference_as_percent_of_the_mean_size": 5.7, "mean_absolute_difference_in_changes_between_members_as_percent_of_their_mean_size": 40.0}, "ωB97M-V against r²SCAN+rVV10": {"on_each_member's_sign": {"agree": 2, "disagree": 0}, "on_each_pair's_order": {"agree": 1, "disagree": 0}, "mean_difference": 0.075, "mean_absolute_difference_as_percent_of_the_mean_size": 14.3, "mean_absolute_difference_in_changes_between_members_as_percent_of_their_mean_size": 33.3}, "RPBE against r²SCAN+rVV10": {"on_each_member's_sign": {"agree": 2, "disagree": 0}, "on_each_pair's_order": {"agree": 1, "disagree": 0}, "mean_difference": -0.13, "mean_absolute_difference_as_percent_of_the_mean_size": 24.8, "mean_absolute_difference_in_changes_between_members_as_percent_of_their_mean_size": 53.3}}}]}